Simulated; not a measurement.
{"formula": "Zn2PdCl6", "space_group": "C2/c", "property": "electric field gradients and quadrupole couplings", "method": {"name": "r²SCAN+rVV10", "program": "dft", "known_error": "In our tests on 74 crystals, 83 quadrupole couplings of various elements lay typically 10% from the measured ones, and within 25% four times in five, though small ones can be far off."}, "notes": ["The gradients are for atoms at rest. Vzz is the tensor's principal value of largest size. A coupling is the size of eQVzz/h, for the isotope's tabulated quadrupole moment Q (Stone, IAEA, INDC(NDS)-0833, 2021). A site's number counts its element's sites in the structure's order.", "The remaining notes are on the crystal's structure and ground state.", "In our tests on compounds of Rh, Ir, Pd, Pt or Au with oxygen or a halogen, the gap in r²SCAN+rVV10 was typically 30 to 50% narrower than HSE06's, which may itself be too wide."], "caution": "Some of these results are doubtful; see the notes after them.", "values": {"sites": {"Zn": {"Vzz_1e21_V_per_m2": -4.18, "asymmetry": 0.35, "isotope": "67Zn", "quadrupole_coupling_size_MHz": 12.3, "highest_NQR_line_MHz": 3.62}, "Pd": {"Vzz_1e21_V_per_m2": null}, "Cl1": {"Vzz_1e21_V_per_m2": 15.9, "asymmetry": 0.99, "isotope": "35Cl", "quadrupole_coupling_size_MHz": 31.3, "highest_NQR_line_MHz": 18.1}, "Cl2": {"Vzz_1e21_V_per_m2": 15.4, "asymmetry": 0.86, "Vzz_axis": "at 14° to its shortest bond (to Pd)", "isotope": "35Cl", "quadrupole_coupling_size_MHz": 30.4, "highest_NQR_line_MHz": 17.0}, "Cl3": {"Vzz_1e21_V_per_m2": 13.3, "asymmetry": 0.79, "Vzz_axis": "at 23° to its shortest bond (to Zn)", "isotope": "35Cl", "quadrupole_coupling_size_MHz": 26.2, "highest_NQR_line_MHz": 14.4}}}, "structure": {"cell": {"a": 14.368, "b": 10.018, "c": 6.855, "beta": 120.57}, "sites": [["Zn", "8f", 0.2293, 0.1017, 0.1867], ["Pd", "4e", 0, 0.673, 0.25], ["Cl", "8f", 0.0967, 0.3416, 0.5649], ["Cl", "8f", 0.1572, 0.3187, 0.097], ["Cl", "8f", 0.1453, 0.0302, 0.3798]], "relaxed_in": "r²SCAN+rVV10", "starting_structure": "a calculated one from the Alexandria database"}, "ground_state": {"method": "r²SCAN+rVV10", "program": "dft", "energy_above_hull_meV_per_atom": 50, "magnetic_order": "none"}, "notes_on_the_results": {"notes": ["In 10²¹ V/m², Vzz comes out as −22.2 (asymmetry 0.04) at Pd. That isn't given as a value, since it's what is left of large parts that cancel, on which our codes have disagreed.", "By Löwdin's projections, Cl1's p orbital along the axis of Vzz holds 1.65 electrons, and the two across it 1.91 each on average; Cl2's p orbital along the axis of Vzz holds 1.66 electrons, and the two across it 1.92 each on average; Cl3's p orbital along the axis of Vzz holds 1.77 electrons, and the two across it 1.94 each on average. These counts move charge from anions to cations, so they compare only between sites with like neighbours, and to about 0.03 electron. In our tests such counts followed large changes of a gradient, but not always those of about 10%.", "Where the asymmetry is near 1, Vzz's sign and axis say little."]}, "run_times": {"this_property": ["r²SCAN+rVV10 single point with electric field gradients (18 atoms, 105 k-points): 17 s on 16 vCPUs (Intel Xeon).", "r²SCAN+rVV10 single point (18 atoms, 105 k-points): 11 s on 16 vCPUs (AMD EPYC).", "Together these used 7.5 vCPU-minutes."]}}